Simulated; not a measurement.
{"formula": "LiCdSbF6", "space_group": "P312", "property": "electric field gradients and quadrupole couplings", "method": {"name": "r²SCAN", "program": "dft", "known_error": "In our tests on 74 crystals, 83 quadrupole couplings of various elements lay typically 10% from the measured ones, and within 25% four times in five, though small ones can be far off."}, "notes": ["The gradients are for atoms at rest. Vzz is the tensor's principal value of largest size. A coupling is the size of eQVzz/h, for the isotope's tabulated quadrupole moment Q (Stone, IAEA, INDC(NDS)-0833, 2021).", "Spin–orbit coupling is left out, which can move the gradients at and beside Sb. In our tests it moved some heavy elements' by next to nothing, and Bi's in Bi₂Se₃ by over half.", "The remaining notes are on the crystal's structure and ground state.", "The gap of a halide in r²SCAN is typically 25 to 35% too narrow, by our tests."], "values": {"sites": {"Li": {"Vzz_1e21_V_per_m2": -0.059, "asymmetry": 0.0, "isotope": "7Li", "quadrupole_coupling_size_MHz": 0.057, "highest_NQR_line_MHz": 0.028}, "Cd": {"Vzz_1e21_V_per_m2": 3.67, "asymmetry": 0.0}, "Sb": {"Vzz_1e21_V_per_m2": -1.17, "asymmetry": 0.0, "Vzz_axis": "along c", "isotope": "121Sb", "quadrupole_coupling_size_MHz": 15.3, "highest_NQR_line_MHz": 4.6}, "F": {"Vzz_1e21_V_per_m2": 7.27, "asymmetry": 0.72}}}, "structure": {"cell": {"a": 5.395, "c": 4.898}, "sites": [["Li", "1a", 0, 0, 0], ["Cd", "1c", "1/3", "2/3", 0], ["Sb", "1f", "2/3", "1/3", 0.5], ["F", "6l", 0.3214, 0.0113, 0.7628]], "relaxed_in": "r²SCAN", "starting_structure": "a calculated one from the Alexandria database"}, "ground_state": {"method": "r²SCAN", "program": "dft", "energy_above_hull_meV_per_atom": 103, "magnetic_order": "none"}, "notes_on_the_results": {"notes": ["By Löwdin's projections, Sb's p orbital along the axis of Vzz holds 0.44 electrons, and the two across it 0.42 each on average. These counts move charge from anions to cations, so they compare only between sites with like neighbours, and to about 0.03 electron. In our tests an imbalance of under 0.2 electron followed the gradient poorly."]}, "run_times": {"this_property": ["r²SCAN single point with electric field gradients (9 atoms, 392 k-points): 6 s on 4 vCPUs (AMD EPYC).", "r²SCAN single point (9 atoms, 392 k-points): 8 s on 4 vCPUs (AMD EPYC).", "Together these used 56 vCPU-seconds."]}}